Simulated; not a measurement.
{"formula": "Sc3GeSe2", "space_group": "Immm", "property": "electric field gradients and quadrupole couplings", "method": {"name": "r²SCAN", "program": "dft", "known_error": "In our tests on 74 crystals, 83 quadrupole couplings of various elements lay typically 10% from the measured ones, and within 25% four times in five, though small ones can be far off."}, "notes": ["The gradients are for atoms at rest. Vzz is the tensor's principal value of largest size. A coupling is the size of eQVzz/h, for the isotope's tabulated quadrupole moment Q (Stone, IAEA, INDC(NDS)-0833, 2021). A site's number counts its element's sites in the structure's order."], "caution": "Some of these results are doubtful; see the notes after them.", "structure": {"cell": {"a": 3.876, "b": 5.466, "c": 11.701}, "sites": [["Sc", "2a", 0, 0, 0], ["Sc", "4i", 0, 0, 0.3427], ["Ge", "2d", 0.5, 0, 0.5], ["Se", "4j", 0.5, 0, 0.169]], "relaxed_in": "r²SCAN", "starting_structure": "a calculated one from the Open Quantum Materials Database"}, "values": {"sites": {"Sc1": {"Vzz_1e21_V_per_m2": -3.87, "asymmetry": 0.02, "Vzz_axis": "along b (towards a neighbouring Ge)", "isotope": "45Sc", "quadrupole_coupling_size_MHz": 20.6, "highest_NQR_line_MHz": 4.41}, "Sc2": {"Vzz_1e21_V_per_m2": 1.69, "asymmetry": 0.21, "Vzz_axis": "along b (towards a neighbouring Se)", "isotope": "45Sc", "quadrupole_coupling_size_MHz": 9.01, "highest_NQR_line_MHz": 1.92}, "Ge": {"Vzz_1e21_V_per_m2": 2.16, "asymmetry": 0.07, "isotope": "73Ge", "quadrupole_coupling_size_MHz": 10.2, "highest_NQR_line_MHz": 1.7}, "Se": {"Vzz_1e21_V_per_m2": -1.7, "asymmetry": 0.09}}}, "ground_state": {"method": "r²SCAN", "program": "dft", "energy_above_hull_meV_per_atom": 0, "magnetic_order": "none"}, "notes_on_the_results": {"notes": ["At Ge and Se, a coarser mesh of k-points may change the gradient by up to a quarter, or by 0.04 × 10²¹ V/m² where it is small."]}, "run_times": {"this_property": ["r²SCAN single point with electric field gradients (6 atoms, 3,087 k-points): 14 s on 16 vCPUs (AMD EPYC).", "r²SCAN single point with electric field gradients (6 atoms, 1,536 k-points): 24 s on 4 vCPUs (AMD EPYC).", "Together these used 5.3 vCPU-minutes."]}}